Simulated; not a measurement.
{"formula": "WMoSe4", "space_group": "P-3m1", "property": "Raman spectrum", "method": {"name": "harmonic modes at Γ, from force constants by displacements in r²SCAN+rVV10, and Born charges and Raman tensors by perturbation theory in r²SCAN, with Placzek's formula for a powder's areas at 532 nm and 300 K, off resonance", "program": "The DFT code, with our own scripts for the modes, their symmetries and their areas", "known_error": "In our tests on 40 insulators, half of 110 measured Raman lines were met within 1.4%, and nine in ten within 7%; the line of largest area was the one that is measured strongest in 8 of 10 crystals (whose spectra we took from memory), and no efficiency was set against a measured one."}, "notes": ["Strongest means of largest area. Widths aren't calculated, and a narrow line may stand taller.", "Only a few kinds of bond are examined in naming a mode's motion, so it may also stretch others.", "The values leave out spin–orbit coupling."], "caution": "Some of these results are doubtful; see the notes after them.", "values": {"lines_allowed_by_symmetry": 12, "strongest_line_cm-1": 254, "strongest_line_percent_of_area": 45, "strongest_line_efficiency_1e-9_per_cm_per_sr": 2000, "total_efficiency_1e-9_per_cm_per_sr": 4400, "lines": [{"frequency_cm-1": 16, "symmetry": "Eg", "area_percent_of_strongest": null, "kinetic_energy_and_motion": "Se 51%, W 37%"}, {"frequency_cm-1": 24, "symmetry": "Eg", "area_percent_of_strongest": null, "kinetic_energy_and_motion": "Se 57%, Mo 26%, W 17%"}, {"frequency_cm-1": 28, "symmetry": "A1g", "area_percent_of_strongest": null, "kinetic_energy_and_motion": "Se 50%, W 38%"}, {"frequency_cm-1": 41, "symmetry": "A1g", "area_percent_of_strongest": null, "kinetic_energy_and_motion": "Se 57%, Mo 27%, W 16%"}, {"frequency_cm-1": 169, "symmetry": "Eg", "area_percent_of_strongest": "<1", "kinetic_energy_and_motion": "Se 100%"}, {"frequency_cm-1": 176, "symmetry": "Eg", "area_percent_of_strongest": "<1", "kinetic_energy_and_motion": "Se 100%; stretches W–Se"}, {"frequency_cm-1": 247, "symmetry": "A1g", "area_percent_of_strongest": 67, "kinetic_energy_and_motion": "Se 100%; stretches Mo–Se"}, {"frequency_cm-1": 248, "symmetry": "Eg", "area_percent_of_strongest": 27, "kinetic_energy_and_motion": "Se 54%, W 46%; stretches W–Se"}, {"frequency_cm-1": 254, "symmetry": "A1g", "area_percent_of_strongest": 100, "kinetic_energy_and_motion": "Se 100%; stretches W–Se"}, {"frequency_cm-1": 287, "symmetry": "Eg", "area_percent_of_strongest": 26, "kinetic_energy_and_motion": "Mo 62%, Se 38%; stretches Mo–Se"}, {"frequency_cm-1": 309, "symmetry": "A1g", "area_percent_of_strongest": "<1", "kinetic_energy_and_motion": "Se 55%, W 45%; stretches W–Se"}, {"frequency_cm-1": 355, "symmetry": "A1g", "area_percent_of_strongest": "<1", "kinetic_energy_and_motion": "Mo 62%, Se 38%; stretches Mo–Se"}], "optical_modes_by_where_symmetry_allows_them": {"Raman": "6A1g + 6Eg", "infrared": "5A2u + 5Eu"}, "mean_electronic_permittivity": 12.3}, "structure": {"cell": {"a": 3.303, "c": 26.241}, "sites": [["W", "2d", "1/3", "2/3", 0.1252], ["Mo", "2d", "1/3", "2/3", 0.6247], ["Se", "2d", "1/3", "2/3", 0.3121], ["Se", "2d", "1/3", "2/3", 0.4384], ["Se", "2d", "1/3", "2/3", 0.8113], ["Se", "2d", "1/3", "2/3", 0.9382]], "relaxed_in": "r²SCAN+rVV10", "starting_structure": "a calculated one from the Alexandria database"}, "ground_state": {"method": "r²SCAN+rVV10", "program": "dft", "energy_above_hull_meV_per_atom": 1, "magnetic_order": "none"}, "notes_on_the_results": {"notes": ["Its lines under 50 cm⁻¹ aren't counted among the strongest, in the shares or in the efficiencies. They lie close to the laser's own line, and their areas go nearly as the inverse square of an unsure frequency. As calculated, and in percent of the strongest line above 50 cm⁻¹, those areas are under 1 at 16, 20 at 24, under 1 at 28 and under 1 at 41 cm⁻¹.", "The line at 247 cm⁻¹ is 67% as strong as the strongest, so the calculation's error could make them change places.", "In the vibration at 254 cm⁻¹, with the largest move of an atom taken as 0.1 Å, the first-order changes of length include +0.06 to +0.07 Å for W–Se (2.53 Å long).", "For the three strongest lines above 50 cm⁻¹, the sites with at least 15% of the kinetic energy are: Se3 (49%) and Se4 (49%) in the A1g line at 254 cm⁻¹; Se2 (50%) and Se1 (48%) in the A1g line at 247 cm⁻¹; W (46%), Se4 (27%) and Se3 (27%) in the Eg line at 248 cm⁻¹. An element's sites are numbered in the structure's order.", "With a least direct gap of only 1.34 eV in r²SCAN+rVV10, the Raman strengths are rough, and in our test a gap of 1.2 eV gave ZnO the wrong strongest line. They grow fast as a gap narrows, so any error in the gap shows in them, and a laser of 2.33 eV that is near the real gap, or above it, gives other strengths, by resonance.", "The lowest frequency is too near zero to tell whether the crystal would distort, since for such a vibration a real one under 20 cm⁻¹ can't be told from an imaginary one.", "In its harmonic spectrum, by frozen waves, a mode at Γ or on the zone's boundary is too soft, beside the calculation's noise, to be sure of its frequency or that it's real.", "The remaining notes are on the crystal's structure and ground state.", "At its size, the gap in r²SCAN+rVV10 is typically 20 to 40% too narrow, by our tests, and can be under half the real one."]}, "run_times": {"this_property": ["r²SCAN+rVV10 finite-difference Γ-point phonons with their ground state (12 atoms, 144 k-points): 99 s on 16 vCPUs (AMD EPYC).", "r²SCAN DFPT permittivity and Born charges with their ground state (12 atoms, 144 k-points, further k-points of its own for the field's response): 42 s on 16 vCPUs (AMD EPYC).", "r²SCAN DFPT Raman tensors and χ⁽²⁾ with their ground state (12 atoms, 49 k-points, 392-point k-mesh for the density and further k-points of its own for the field's response): 3.9 min on 16 vCPUs (AMD EPYC).", "Together these used 1.7 vCPU-hours."]}}